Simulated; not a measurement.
{"formula": "C20H28Na2O26Zn", "space_group": "C2/m", "property": "effective masses", "method": {"name": "r²SCAN+rVV10 without spin–orbit coupling or phonons, as the bare bands' conductivity masses, averaged over each edge's carriers at 300 K", "program": "The DFT code and BoltzTraP2 26.3.1"}, "notes": ["A carrier's mass is the harmonic mean over directions.", "The distance to the next band is the least at one k-point, among the states within 0.1 eV of the edge.", "Values are capped at 50 mₑ. A heavier mass is only rough, and the interpolation's noise can make it far too light.", "Coordinates of k are in the reciprocal axes of the conventional cell.", "The remaining notes are on the crystal's structure and ground state.", "The gap in r²SCAN+rVV10 is typically 20 to 30% too narrow, by our tests."], "caution": "Some of these results are doubtful; see the notes after them.", "structure": {"cell": {"a": 6.992, "b": 20.226, "c": 10.229, "beta": 101.96}, "sites": [["Na", "4i", 0.3166, 0, 0.327], ["Zn", "2a", 0, 0, 0], ["H", "4h", 0, 0.1258, 0.5], ["H", "4h", 0, 0.3664, 0.5], ["H", "8j", 0.0832, 0.3727, 0.0635], ["H", "8j", 0.0883, 0.1301, 0.0607], ["H", "8j", 0.1035, 0.0391, 0.7765], ["H", "8j", 0.1302, 0.461, 0.94], ["H", "8j", 0.2169, 0.2486, 0.1582], ["H", "8j", 0.2251, 0.4617, 0.3993], ["C", "4h", 0, 0.1791, 0.5], ["C", "4h", 0, 0.3129, 0.5], ["C", "8j", 0.101, 0.2111, 0.6141], ["C", "8j", 0.1005, 0.281, 0.6142], ["C", "8j", 0.2005, 0.1645, 0.7233], ["C", "8j", 0.1983, 0.3286, 0.7218], ["O", "4g", 0, 0.1011, 0], ["O", "4g", 0, 0.4025, 0], ["O", "4i", 0.0346, 0, 0.7999], ["O", "4i", 0.3012, 0, 0.0868], ["O", "4i", 0.3274, 0, 0.5625], ["O", "8j", 0.1963, 0.1042, 0.6991], ["O", "8j", 0.1963, 0.3879, 0.6985], ["O", "8j", 0.2161, 0.1943, 0.1618], ["O", "8j", 0.2148, 0.3121, 0.1637]], "relaxed_in": "r²SCAN+rVV10", "starting_structure": "a measured one from the Crystallography Open Database"}, "values": {"electron_mass_mₑ": 6.2, "electron_masses_by_direction_mₑ": {"along a": 2.2, "along b": 37, "normal to the ab plane": "over 50"}, "electron_density_of_states_mass_mₑ": 6.8, "effective_density_of_conduction_states_at_300_K_per_cm3": 4.4e+20, "conduction_bottom_at": "zone-boundary point k = (0, 0, 0.5)", "distance_to_the_next_conduction_band_eV": 0.34, "hole_mass_mₑ": 4.2, "hole_masses_by_direction_mₑ": {"along a": 1.5, "along b": "over 50", "normal to the ab plane": "over 50"}, "hole_density_of_states_mass_mₑ": 8.1, "effective_density_of_valence_states_at_300_K_per_cm3": 5.8e+20, "valence_top_at": "Γ", "distance_to_the_next_valence_band_eV": 0.0}, "ground_state": {"method": "r²SCAN+rVV10", "program": "dft", "energy_above_hull_meV_per_atom": 89, "magnetic_order": "none"}, "notes_on_the_results": {"notes": ["Electrons, whose edge lies at the zone-boundary point k = (0, 0, 0.5): 2.20 mₑ along a, 36.7 along b and 380 normal to the ab plane, with a harmonic mean of 6.19. Their density-of-states mass, with all bands and valleys, is 6.79 mₑ. At the edge's own wavevector, the next band lies 0.51 eV higher. Among the states within 0.1 eV of the edge, that vertical distance falls to about 0.34 eV.", "The valence band comes within 0.02 eV of its top at the zone-boundary point k = (0, 0, 0.5) too.", "Holes, whose edge lies at Γ: 1.46 mₑ along a, 59 along b and 310 normal to the ab plane, with a harmonic mean of 4.25. Their band comes within 0.02 eV of that edge at the zone-boundary point k = (0, 0, 0.5), where the gap counts as direct. Their density-of-states mass, with all bands and valleys, is 8.08 mₑ. At the edge's own wavevector, the next band lies 0.06 eV lower. Among the states within 0.1 eV of the edge, that vertical distance falls to zero.", "The interpolation failed our checks on a uniform k-mesh of 81 points, so these masses are from one of 225, with any finer points near the band edges.", "The remaining notes are on the crystal's structure and ground state.", "Its volume ends 5% smaller than in the measured structure from which it began. The calculation leaves out thermal and zero-point expansion."], "on_the_method": {"known_error": "We have no test on bands as narrow as its electrons' and holes', whose masses depend strongly on the functional, and whose real carriers often hop as small polarons."}}, "run_times": {"this_property": ["r²SCAN+rVV10 single point with band energies, 15 runs (77 atoms, 16 k-points): from 9 s (bands at 1 k-point) to 2.0 min (bands at 389 k-points) on 16 vCPUs (AMD EPYC), summing to 18 min.", "BoltzTraP2, band interpolation and Boltzmann transport (77 atoms, 10 bands, 451 irreducible k-points): 4 s on 4 vCPUs (AMD EPYC).", "BoltzTraP2, band interpolation and Boltzmann transport (77 atoms, 10 bands, 2,074 irreducible k-points): 70 s on 32 vCPUs (AMD EPYC).", "Together these used 5.5 vCPU-hours."]}}